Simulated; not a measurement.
{"formula": "Gd2O2S", "space_group": "P-3m1", "property": "Mössbauer parameters", "of": {"nucleus": "155Gd"}, "method": {"name": "r²SCAN", "program": "dft", "known_error": "In our tests its isomer shifts missed 17 measured ones by 0.02 mm/s on average, of a range of 0.7."}, "notes": ["The parameters are for atoms at rest. Velocities are for the γ ray of 86.5 keV. The coupling is eQVzz, for the ground level's tabulated quadrupole moment Q of +1270 mb (Stone, IAEA, INDC(NDS)-0833, 2021).", "The isomer shift is against a source in SmPd₃, from the density at the nucleus by a straight line that is fitted to the measured shifts of 17 sites. Thirteen of those sites are in closely related silicides, and none is in an oxide. In our tests on three metals, Vzz was 0.4 to 1.6 times the measured one.", "Spin–orbit coupling is left out, which can move the gradients at and beside Gd. In our tests it moved some heavy elements' by next to nothing, and Bi's in Bi₂Se₃ by over half.", "The gradients are those of the magnetic state, whose order, uneven filling of the orbitals or slight distortion can give a site a gradient or an asymmetry that the structure's symmetry forbids.", "The remaining notes are on the crystal's structure and ground state.", "The gap in r²SCAN is typically 20 to 30% too narrow, by our tests.", "r²SCAN can choose the wrong magnetic order, or give one to a crystal that really has none."], "structure": {"cell": {"a": 3.854, "c": 6.67}, "sites": [["Gd", "2d", "1/3", "2/3", 0.2816], ["O", "2d", "1/3", "2/3", 0.6288], ["S", "1a", 0, 0, 0]], "relaxed_in": "r²SCAN", "starting_structure": "a measured one from the Crystallography Open Database"}, "values": {"sites": {"Gd": {"isomer_shift_mm_per_s": 0.51, "quadrupole_coupling_mm_per_s": 0.63, "Vzz_1e21_V_per_m2": 1.44, "asymmetry": 0.01, "Vzz_axis": "along c (towards a neighbouring O)"}}}, "ground_state": {"method": "r²SCAN", "program": "dft", "energy_above_hull_meV_per_atom": 0, "magnetic_order": "antiferromagnetic"}, "notes_on_the_results": {"notes": ["No hyperfine field is given, since in our tests at Eu and Gd its contact part was 3 to 8 times the whole measured field."]}, "run_times": {"this_property": ["r²SCAN single point with electric field gradients (10 atoms, 288 k-points, spin-polarised): 28 s on 16 vCPUs (AMD EPYC)."]}}